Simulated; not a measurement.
{"formula": "Sr4AuZn", "space_group": "P4/mmm", "property": "electric field gradients and quadrupole couplings", "method": {"name": "r²SCAN", "program": "dft", "known_error": "In our tests on 74 crystals, 83 quadrupole couplings of various elements lay typically 10% from the measured ones, and within 25% four times in five, though small ones can be far off."}, "notes": ["The gradients are for atoms at rest. Vzz is the tensor's principal value of largest size. A coupling is the size of eQVzz/h, for the isotope's tabulated quadrupole moment Q (Stone, IAEA, INDC(NDS)-0833, 2021). A site's number counts its element's sites in the structure's order. The gradients are calculated with harder PAW data than usual, which can change the gradients at elements other than Au by about a tenth.", "Spin–orbit coupling is left out, which can move the gradients at and beside Au. In our tests it moved some heavy elements' by next to nothing, and Bi's in Bi₂Se₃ by over half."], "caution": "Some of these results are doubtful; see the notes after them.", "structure": {"cell": {"a": 3.919, "c": 14.291}, "sites": [["Sr", "2g", 0, 0, 0.3686], ["Sr", "2h", 0.5, 0.5, 0.1261], ["Au", "1a", 0, 0, 0], ["Zn", "1d", 0.5, 0.5, 0.5]], "relaxed_in": "r²SCAN", "starting_structure": "a calculated one from the Alexandria database"}, "values": {"sites": {"Sr1": {"Vzz_1e21_V_per_m2": -0.09, "asymmetry": 0.0, "isotope": "87Sr", "quadrupole_coupling_size_MHz": 0.7, "highest_NQR_line_MHz": 0.117}, "Sr2": {"Vzz_1e21_V_per_m2": 0.94, "asymmetry": 0.0, "isotope": "87Sr", "quadrupole_coupling_size_MHz": 6.94, "highest_NQR_line_MHz": 1.16}, "Zn": {"Vzz_1e21_V_per_m2": 0.83, "asymmetry": 0.0, "isotope": "67Zn", "quadrupole_coupling_size_MHz": 2.46, "highest_NQR_line_MHz": 0.739}}}, "ground_state": {"method": "r²SCAN", "program": "dft", "energy_above_hull_meV_per_atom": 36, "magnetic_order": "none"}, "notes_on_the_results": {"notes": ["By Löwdin's projections, Au's d orbitals hold 9.69 electrons, and dxy + dx²−y² − (dxz + dyz)/2 − dz² is 0.00, with z along the axis of Vzz. These counts move charge from anions to cations, so they compare only between sites with like neighbours, and to about 0.03 electron. A positive imbalance makes Vzz more positive, but uneven p orbitals, which aren't counted, often outweigh it.", "At Sr1, Sr2 and Zn, a coarser mesh of k-points may change the gradient by up to a quarter, or by 0.04 × 10²¹ V/m² where it is small."]}, "run_times": {"this_property": ["r²SCAN single point with electric field gradients (6 atoms, 1,800 k-points, 800 eV cutoff): 23 s on 16 vCPUs (AMD EPYC).", "r²SCAN single point with electric field gradients (6 atoms, 864 k-points, 800 eV cutoff): 67 s on 4 vCPUs (AMD EPYC).", "r²SCAN single point (6 atoms, 392 k-points): 16 s on 4 vCPUs (AMD EPYC).", "Together these used 12 vCPU-minutes."]}}